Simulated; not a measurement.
{"formula": "KNaOsO4", "space_group": "I-4", "property": "Mössbauer parameters", "of": {"nucleus": "189Os"}, "method": {"name": "r²SCAN", "program": "dft", "known_error": "These runs use's own PAW data, which differ from the ground state's."}, "notes": ["The parameters are for atoms at rest. Velocities are for the γ ray of 36.2 keV. The coupling is eQVzz, for the ground level's tabulated quadrupole moment Q of +860 mb (Stone, IAEA, INDC(NDS)-0833, 2021).", "The isomer shift is against a source of ¹⁸⁹Ir, from the density at the nucleus by a straight line that is fitted to the measured shifts of 5 sites. So few sites, none of them in an alloy, make the known error itself unsure, and three of them are complex ions, which we calculated in salts of our own choice. We haven't compared this nucleus's calculated couplings with measured ones.", "Spin–orbit coupling is left out, which can move the gradients at and beside Os. In our tests it moved some heavy elements' by next to nothing, and Bi's in Bi₂Se₃ by over half.", "The remaining notes are on the crystal's structure and ground state.", "The gap in r²SCAN is typically 20 to 30% too narrow, by our tests."], "values": {"sites": {"Os": {"isomer_shift_mm_per_s": -3.57, "quadrupole_coupling_mm_per_s": 19.13, "Vzz_1e21_V_per_m2": 26.9, "asymmetry": 0, "Vzz_axis": "along c"}}}, "structure": {"cell": {"a": 6.008, "c": 7.464}, "sites": [["K", "2a", 0, 0, 0], ["Na", "2b", 0, 0, 0.5], ["Os", "2c", 0, 0.5, 0.25], ["O", "8g", 0.1595, 0.2688, 0.3233]], "relaxed_in": "r²SCAN", "starting_structure": "a calculated one from the Alexandria database"}, "ground_state": {"method": "r²SCAN", "program": "dft", "energy_above_hull_meV_per_atom": 98, "magnetic_order": "none"}, "notes_on_the_results": {"notes": ["By Löwdin's projections in the DFT code, Os's d orbitals hold 5.68 electrons, and dxy + dx²−y² − (dxz + dyz)/2 − dz² is −0.76, with z along the axis of Vzz. These counts move charge from anions to cations, so they compare only between sites with like neighbours, and to about 0.03 electron. A positive imbalance makes Vzz more positive, but uneven p orbitals, which aren't counted, often outweigh it."]}, "run_times": {"this_property": ["r²SCAN single point with electric field gradients (7 atoms, 288 k-points): 5 s on 4 vCPUs (AMD EPYC).", "r²SCAN single point (7 atoms, 288 k-points): 15 s on 4 vCPUs (Intel Xeon).", "Together these used 80 vCPU-seconds."]}}